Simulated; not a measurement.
{"title": "Further dissociation, on bare Ta(110): first WCl₅ dissociates at its bond to Cl; and in this step the fragment gives Cl to the face", "sort": "further dissociation", "process": "Steps of this sort occur in chemical vapour and atomic layer deposition. These molecules and this surface are one of many combinations that were calculated for comparison, and need not be a working process.", "equation": "WCl₄* → WCl₃* + Cl*", "notation": "A star marks what is bound to the surface.", "surface": "bare Ta(110), carrying the product of WCl₅ → WCl₄* + Cl*. Its W atom is bonded to four Ta of the face's own", "molecules": ["WCl₅, tungsten pentachloride"], "series": [{"series": "on several surfaces: first WCl₅ dissociates at its bond to Cl; and in this step the fragment gives Cl to the face", "what_changes": "the surface", "here": "bare Ta(110)"}, {"series": "on bare Ta(110): first MCl₅ dissociates at its bond to Cl; and in this step the fragment gives Cl to the face", "what_changes": "the central atom M", "here": "W"}, {"series": "on bare Ta(110): WCl₅ loses one Cl after another, the first as it arrives from the gas", "what_changes": "the number of ligands already lost", "here": 1}], "method": {"slab": "The slab was cut from the bulk crystal, with 4 atomic layers. The lowest 2 are held at the bulk's places. The cell has r²SCAN+rVV10's own lattice constants. For this record DFT relaxed all but the 32 held atoms of the slab's 70 (Ta₆₄WCl₅), in a periodic cell of 11.41 by 11.41 Å at 109° (1.23 nm²) that is 22.5 Å high.", "dft": "Plane-wave PAW DFT in our DFT code, with a cutoff of 510 eV (around which the plane waves fade out), a 3×3 mesh of k-points shifted from Γ by 0.5 and 0.5 of a step, Gaussian smearing of 0.2 eV and a dipole correction. Structures were converged on r²SCAN+rVV10's own forces, to 0.03 eV/Å unless a doubt says otherwise, by our optimiser, in which a learned potential only chooses the next point. Each energy is then a single point with a search for lower electronic states, magnetic ones included. The values in rev-vdW-DF2 and RPBE are such single points on r²SCAN+rVV10's structures, and not those methods' own minima or saddles. RPBE has no dispersion term, so can put a state that dispersion binds, as it does a large adsorbed molecule, far too high.", "search": "Paths were searched with the potential PET-MAD (PET-MAD-S 1.6, learned from r²SCAN without spin), with D3(BJ) added. From 12 choices of reacting atoms it relaxed 201 poses with the bonds half made, tried to climb from 16 of them to saddles, and drove the bonds from 20 other starts, and found 29 paths, repeats included. The choices were of these sorts: towards a Ta atom bonded to two Cl, ten Ta and one W; towards a Ta atom bonded to one Cl and ten Ta; towards a Ta atom bonded to two Cl and ten Ta. A second learned potential made 130 further searches for saddles. 10 of the lowest paths were then tried in DFT. The record gives one that runs downhill from the gas if there is one, and otherwise the lowest, preferring those without side reactions. Each saddle has a negative curvature in DFT, and was followed down on both sides. A lower path, or another reaction altogether, may exist.", "zero_point_terms": "They are harmonic, from the vibrations of 8 atoms at and around the reacting bonds, with all the others held. Each is for r²SCAN+rVV10's own states, and needn't suit a method whose value is between others.", "warnings": "The optimiser's points go through the program's interface for dynamics, which can warn of a trajectory's energy whenever the search jumps to an unrelated structure. A real change of electronic state at a given structure shows against its single point, and is then listed as a doubt."}, "known_errors": ["This sort of step hasn't been checked against measurements. Where 17 of our saddles' energies from the gas were set against experiments, mostly for small molecules on silicon and metals, r²SCAN+rVV10 was off by 0.38 eV on average (70% of their mean size), and too low in 16. On the same structures the error was 0.30 eV (55%) in rev-vdW-DF2, 0.28 eV (51%) in RPBE.", "In 97 random steps of this kind, searched with one potential, a second search with twice the tries found a path more than 0.1 eV lower, or one with no barrier, in 16, where barriers averaged 0.9 eV. Three slower ones hadn't ended, and neither search can find a mechanism that wasn't among its routes.", "On our structures, mostly of non-metals, VASP's single points repeated 133 of r²SCAN+rVV10's barriers to 0.008 eV on average (1% of their mean size), and 159 reaction energies to 0.012 eV (1%). A finer k-mesh moved such values by under 0.01 eV on average (under 1%), and by 0.17 eV at most.", "Energies are electronic ones, extrapolated to no smearing, with no zero-point, thermal or entropy terms and no spin–orbit coupling. They hold for this slab and coverage, and the slab's size wasn't varied for this case."], "doubts": ["Some of these results are doubtful; see the notes after them."], "reacting_bonds": {"site_and_mechanism": "towards a Ta atom bonded to one Cl and ten Ta", "bonds_to_break": ["W65–Cl67"]}, "outcome": "One saddle was found on the path.", "values": [{"quantity": "barrier", "definition": "The energy of the saddle less that of the surface before the step.", "eV": {"r²SCAN+rVV10": 0.01, "rev-vdW-DF2": 0.0, "RPBE": -0.01}, "agreement": "The slab's 2 methods with dispersion span 0.01 eV.", "zero_point_term_to_add_eV": {"r²SCAN+rVV10": -0.01}}, {"quantity": "reverse barrier, with further reactions", "definition": "The energy of the saddle less that of the path's end. It isn't that of the equation as written, since other bonds have changed too (in the path's end, W65–Cl68, W65–Cl69 and W65–Cl70 parted).", "eV": {"r²SCAN+rVV10": 1.68, "rev-vdW-DF2": 1.67, "RPBE": 1.72}, "agreement": "The slab's 2 methods with dispersion span 0.01 eV, or 1% of r²SCAN+rVV10's value.", "zero_point_term_to_add_eV": {"r²SCAN+rVV10": -0.01}}, {"quantity": "reaction energy, with further reactions", "definition": "The energy of the path's end less that of the surface before the step. It's negative where the step releases energy. The product is the minimum in which this path ends, and may not be the lowest. It isn't that of the equation as written, since other bonds have changed too (in the path's end, W65–Cl68, W65–Cl69 and W65–Cl70 parted).", "eV": {"r²SCAN+rVV10": -1.66, "rev-vdW-DF2": -1.67, "RPBE": -1.73}, "agreement": "The slab's 2 methods with dispersion agree on the sign, and span 0.01 eV, or 1% of r²SCAN+rVV10's value. RPBE, without dispersion, has the same sign as r²SCAN+rVV10.", "zero_point_term_to_add_eV": {"r²SCAN+rVV10": 0.01}}, {"quantity": "reaction energy to the lowest product found", "definition": "The same equation's energy, to the lowest product of a separate search over sites and conformers, which a learned potential proposed and DFT relaxed. No path to that product was calculated. This case's series take this value. Its route or site, before it relaxed: towards a Ta atom bonded to two Cl and ten Ta. In it W65 is bonded to Cl70, Ta50, Cl68, Ta55, Ta54, Cl67 and Ta51; Cl69 is bonded to Ta53, Ta58 and Ta57.", "eV": {"r²SCAN+rVV10": -0.6, "rev-vdW-DF2": -0.58, "RPBE": -0.63}, "agreement": "The slab's 2 methods with dispersion agree on the sign, and span 0.02 eV, or 3% of r²SCAN+rVV10's value. RPBE, without dispersion, has the same sign as r²SCAN+rVV10."}], "notes": ["No rate is given, since the barrier or the vibrations that were calculated don't support one."], "states": {"about": "All of these are r²SCAN+rVV10's, unless a key names another method. An atom's number is its place in the cell, and a bonded neighbour is any atom within about 1.3 times the sum of the covalent radii, which at a saddle can be a mere contact. Energies count from the surface before the step, with any arriving gas far away. An imaginary wavenumber is from DFT's curvature along a direction that the optimiser's model gave, so its size is a lower limit. A d band's centre is taken from 10 eV below the Fermi level to 5 eV above. The dipole is the whole cell's, and is positive where its positive end is on top.", "in_order": [{"state": "the surface before the step", "is": "a minimum", "energy_eV": 0.0, "lengths_Å": {"W65–Cl67": 2.49}, "bonded_neighbours_Å": {"W65": "Cl69 2.48, Cl67 2.49, Cl68 2.52, Cl70 2.53, Ta55 2.59, Ta50 2.60, Ta51 2.92, Ta54 3.00", "Cl67": "W65 2.49, Ta51 2.63, Ta56 2.66, Ta55 2.81"}, "bader_charges_e": {"W65": 0.37, "Cl67": -0.71}, "work_function_eV": 4.01, "d_band_centres_from_the_fermi_level_eV": {"W65": -0.47}, "dipole_e_Å": 0.69}, {"state": "the path's start", "is": "a minimum", "energy_eV": 0.0, "lengths_Å": {"W65–Cl67": 2.49}}, {"state": "the saddle", "is": "a saddle", "energy_eV": 0.01, "lengths_Å": {"W65–Cl67": 2.56}, "imaginary_wavenumber_per_cm": 30, "bonded_neighbours_Å": {"W65": "Cl69 2.50, Cl68 2.55, Cl67 2.56, Cl70 2.58, Ta55 2.59, Ta50 2.62, Ta51 2.75, Ta54 3.18", "Cl67": "W65 2.56, Ta51 2.63, Ta56 2.64"}, "bader_charges_e": {"W65": 0.32, "Cl67": -0.71}, "work_function_eV": 4.06, "dipole_e_Å": 0.65}, {"state": "the path's end", "is": "a minimum", "energy_eV": -1.66, "lengths_Å": {"W65–Cl67": 3.7}, "bonded_neighbours_Å": {"W65": "Ta50 2.49, Ta55 2.50, Ta54 2.71, Ta51 2.71", "Cl67": "Ta52 2.53, Ta56 2.57, Ta51 2.66"}, "bader_charges_e": {"W65": -0.59, "Cl67": -0.72}, "work_function_eV": 4.18, "dipole_e_Å": 0.57, "other_bonds_since_the_reactants": "Ta52–Cl67, Ta53–Cl69, Ta58–Cl68 and Ta63–Cl70 formed, and Ta50–Cl69, Ta50–Cl70, Ta55–Cl67, Ta55–Cl68, W65–Cl68, W65–Cl69 and W65–Cl70 parted"}]}, "structures": {"about": "Positions in Å of the reacting groups and the atoms that hold them, with the vacuum along +z. The slab is periodic in its plane, so two bonded atoms may be printed a cell apart. The minima and saddles are r²SCAN+rVV10's.", "the path's start": "Ta51 1.90 10.77 12.98; Ta52 0.93 13.47 12.88; Ta55 4.81 10.85 12.88; Ta56 3.80 13.51 12.93; W65 3.77 9.47 14.80; Cl67 3.22 11.90 14.96", "the saddle": "Ta51 1.89 10.78 12.94; Ta52 0.92 13.48 12.93; Ta55 4.79 10.86 12.84; Ta56 3.80 13.51 12.95; W65 3.59 9.64 14.78; Cl67 2.89 12.09 14.99", "the path's end": "Ta51 1.94 10.73 13.09; Ta52 0.83 13.51 12.86; Ta55 4.80 10.83 12.77; Ta56 3.80 13.49 12.97; W65 3.79 9.39 14.54; Cl67 2.20 12.72 14.83"}, "notes_on_the_results": {"doubts": ["The prepared surface is metastable. In r²SCAN+rVV10 the step before also gave a product 0.65 eV lower, in which a further proton or ligand had moved.", "By the path's end, W65–Cl68, W65–Cl69 and W65–Cl70 parted too. The equation doesn't show that, and the energies include it."]}, "run_times": ["search for the lowest product with the learned potential PET-MAD and D3(BJ), 3 runs (70 atoms): 222 to 441 s each on 16 vCPUs (AMD EPYC).", "first guesses at the step's saddles with the learned potential PET-MAD and D3(BJ), 2 runs (70 atoms): 144 to 207 s each on 16 vCPUs (AMD EPYC).", "relaxations with a learned potential, and not DFT, 2 runs (70 atoms): 8 to 43 s each on one shared H100.", "checks of the proposed structures with the learned potential PET-MAD and D3(BJ), 3 runs (70 atoms): 13 to 46 s each on 8 vCPUs (AMD EPYC, Intel Xeon).", "r²SCAN+rVV10 relaxation in our DFT code, with the learned potential PET-MAD choosing the steps, 5 runs (64 to 70 atoms): 187 to 782 s each on 16 vCPUs (AMD EPYC, Intel Xeon).", "r²SCAN+rVV10 single point in our DFT code, with a search for lower electronic states, 8 runs (64 to 70 atoms): 1,110 to 2,238 s each on 16 vCPUs (AMD EPYC, AMD EPYC 9755, Intel Xeon, Intel Xeon 6975P-C).", "r²SCAN+rVV10 relaxation of a molecule in our DFT code, with the learned potential PET-MAD choosing the steps (6 atoms): 114 s on 8 vCPUs (AMD EPYC).", "r²SCAN+rVV10 single point of a molecule in our DFT code, with a search for lower electronic states (6 atoms): 55 s on 8 vCPUs (AMD EPYC).", "r²SCAN+rVV10 relaxation in our DFT code, with the learned potential PET-MAD choosing the steps, 3 runs (70 atoms): 1,503 to 3,208 s each on 32 vCPUs (AMD EPYC, Intel Xeon).", "r²SCAN+rVV10 single point in our DFT code, with a search for lower electronic states, 3 runs (70 atoms): 453 to 1,932 s each on 32 vCPUs (AMD EPYC, Intel Xeon).", "search for the step's paths with the learned potential PET-MAD and D3(BJ) (70 atoms): 1,078 s on 16 vCPUs (Intel Xeon).", "searches for saddles and their ends with a learned potential, and not DFT, 3 runs (70 atoms): 7 to 42 s each on one shared H100.", "turning groups about their bonds, with no energies: 2 s on 4 vCPUs (AMD EPYC).", "r²SCAN+rVV10 search for saddles and their ends in our DFT code, with the learned potential PET-MAD choosing the steps (70 atoms): 7,885 s on 16 vCPUs (Intel Xeon).", "rev-vdW-DF2 single point in our DFT code, with a search for lower electronic states, 2 runs (70 atoms): 493 to 960 s each on 16 vCPUs (AMD EPYC, AMD EPYC 9755).", "RPBE single point in our DFT code, with a search for lower electronic states, 2 runs (70 atoms): 750 to 1,300 s each on 16 vCPUs (Intel Xeon 6975P-C, Intel Xeon Platinum 8488C).", "rev-vdW-DF2 single points on 2 structures in our DFT code, with a search for lower electronic states (70 atoms): 1,910 s on 16 vCPUs (Intel Xeon).", "RPBE single points on 2 structures in our DFT code, with a search for lower electronic states (70 atoms): 1,034 s on 16 vCPUs (AMD EPYC).", "r²SCAN+rVV10 force constants by finite differences in our DFT code, 3 runs (70 atoms): 2,903 to 9,781 s each on 16 vCPUs (AMD EPYC, Intel Xeon Platinum 8259CL)."]}